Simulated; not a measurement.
{"formula": "CdZn2S3", "space_group": "Cc", "property": "pair of antisites", "of": {"defect": "Cd and Zn on each other's sites", "charge": 0}, "method": {"name": "r²SCAN supercell, relaxed in a fixed cell", "program": "dft", "known_error": "It wasn't checked against measurement; in our tests larger cells changed it by up to 0.52 eV, and may change it by more where the two atoms aren't neighbours or leave their sites."}, "notes": ["Two nearby atoms of unlike elements, from among Cd and Zn, were exchanged in a supercell of 60 atoms that repeats every 11.0 Å, and all atoms were relaxed in the fixed cell.", "Only the neutral defect was calculated, though in a crystal with a gap a charged one may cost less.", "An element's sites are numbered in the order in which the structure lists them.", "The remaining notes are on the crystal's structure and ground state.", "The gap in r²SCAN is typically 20 to 30% too narrow, by our tests."], "values": {"energy_to_exchange_two_nearby_atoms_eV": 0.05}, "structure": {"cell": {"a": 6.787, "b": 11.804, "c": 6.76, "beta": 109.08}, "sites": [["Cd", "4a", 0, 0.0869, 0], ["Zn", "4a", 0.0004, 0.417, 0.0028], ["Zn", "4a", 0.0017, 0.2547, 0.5038], ["S", "4a", 0.1053, 0.4185, 0.3696], ["S", "4a", 0.1357, 0.2625, 0.8717], ["S", "4a", 0.1386, 0.0947, 0.3946]], "relaxed_in": "r²SCAN", "starting_structure": "a calculated one from the Alexandria database"}, "ground_state": {"method": "r²SCAN", "program": "dft", "energy_above_hull_meV_per_atom": 10, "magnetic_order": "none"}, "notes_on_the_results": {"notes": ["The cheapest pair is Cd–Zn2 (4.03 Å), whose exchange takes 0.05 eV.", "The mean distance to the atoms that were nearest to each site goes from 2.53 to 2.35 Å with Zn on Cd's site (4 S) and from 2.35 to 2.52 Å with Cd on Zn2's site (4 S).", "The crystal's gap in r²SCAN is 2.18 eV, and the swap leaves no level deep in it, and no free electrons or holes.", "A learned potential (PET-OMat) gave DFT its first guesses, and found no other low minimum by pushing the atoms around this pair, leaving aside any in which it goes back. Also relaxed: Cd–Zn2 (3.87 Å), 0.03 eV higher; Cd–Zn2 (3.90 Å), 0.04 eV higher; Cd–Zn1 (3.90 Å), 0.04 eV higher; Cd–Zn2 (3.94 Å), 0.05 eV higher; Cd–Zn1 (3.94 Å), 0.07 eV higher; Cd–Zn1 (3.92 Å), 0.07 eV higher."]}, "run_times": {"this_property": ["The learned potential PET-OMat, relaxations of a supercell with an antisite pair (60 atoms, 7 defect positions): 27 s on 16 vCPUs (Intel Xeon).", "r²SCAN relaxation in a fixed cell, 8 runs (60 atoms, 6 k-points, 4 steps): 15 to 37 s each on 16 vCPUs, summing to 3.5 min.", "r²SCAN single point, 21 runs (60 atoms): from 22 s to 75 s (both of those: 18 k-points) on 16 vCPUs, summing to 15 min.", "r²SCAN single point, 2 runs (12 atoms): 13 s (30 k-points) and 16 s (90 k-points) on 4 vCPUs.", "Together these used 5.1 vCPU-hours.", "Its runs, timed or not, include those on the perfect crystal."]}}